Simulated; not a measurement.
{"formula": "Zr8Mn", "space_group": "I4/mmm", "property": "magnetic moments under pressure", "method": {"name": "r²SCAN, from cells of slightly less and more volume with the shape and atoms relaxed, at 0 K", "program": "dft", "known_error": "In our tests of r²SCAN on three strongly magnetic metals, the net moment's fall with pressure was within 12% of the measured one in two of them, but three times too small in YFe₂, and in 29 crystals whose d ln m/d ln V was 1 or more, another meta-GGA found no magnetic order in half, and typically differed by a factor of two in the rest."}, "notes": ["The remaining notes are on the crystal's structure and ground state.", "r²SCAN can give a metal moments that are too large, or that the real one lacks, and can choose the wrong order."], "values": {"log_moment_slope_with_log_volume": 0.78, "hydrostatic_bulk_modulus_GPa": 86.7}, "structure": {"cell": {"a": 9.555, "c": 4.439}, "sites": [["Zr", "8h", 0.336, 0.336, 0], ["Zr", "8i", 0.3319, 0, 0], ["Mn", "2a", 0, 0, 0]], "relaxed_in": "r²SCAN", "starting_structure": "a calculated one from the Alexandria database"}, "ground_state": {"method": "r²SCAN", "program": "dft", "energy_above_hull_meV_per_atom": 92, "magnetic_order": "ferromagnetic"}, "notes_on_the_results": {"notes": ["With 2% less and more volume (steps of 0.02 in ln V), and the shape and atoms relaxed, in the same magnetic order, the pressure changes by +1.79 and −1.68 GPa, which is a bulk modulus of 86.7 GPa. Each 1% of volume changes a by 0.30% and c by 0.39%.", "The integral of the spin density's size, which is 0.69 μB per atom, changes by −1.64% when squeezed and by +1.47% when stretched, so d ln m/d ln V is 0.78. The net moment changes by +0.006 and +0.005 μB per formula unit."]}, "run_times": {"this_property": ["r²SCAN relaxation in a fixed cell, 7 runs (9 atoms, 648 k-points, spin-polarised): from 16 s (1 step) to 47 s (3 steps) on 16 vCPUs (Intel Xeon), summing to 4.1 min."]}}